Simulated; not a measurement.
{"formula": "SrNi2Al", "space_group": "P6_3/mmc", "property": "Bader charges", "method": {"name": "r²SCAN, with Bader's analysis of the density", "program": "our DFT code", "known_error": "In our tests on over 100 crystals, our DFT code's and VASP's mean charges of an element differed by 0.01 e in the median, and by about 0.3 e at most, in perchlorates, where our DFT code's match a calculation with all the electrons."}, "notes": ["A Bader charge is not an oxidation state: in a salt it's usually smaller, and in an alloy it also counts how the atoms share the space.", "Our own script averages the atoms' charges, and gives any maximum of the density on a bond between two like atoms of a non-metal or metalloid to those atoms.", "Electrons between the atoms, as in an electride, count as an atom's unless the density has a maximum there."], "structure": {"cell": {"a": 4.151, "c": 10.576}, "sites": [["Sr", "2c", "1/3", "2/3", 0.25], ["Ni", "4f", "1/3", "2/3", 0.5288], ["Al", "2a", 0, 0, 0]], "relaxed_in": "r²SCAN", "starting_structure": "a calculated one from the Alexandria database"}, "values": {"mean_charges_e": {"Sr": 1.33, "Ni": -1.36, "Al": 1.4}, "mean_basin_volumes_Å3": {"Sr": 20.9, "Ni": 22.8, "Al": 12.4}}, "ground_state": {"method": "r²SCAN", "program": "our DFT code", "energy_above_hull_meV_per_atom": 66, "magnetic_order": "none"}, "run_times": {"this_property": ["Our DFT code, r²SCAN single point with Bader charges (8 atoms, 720 k-points): 24 s on 4 vCPUs (Intel Xeon)."]}}